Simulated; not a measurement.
{"formula": "Ba6TeSe2S3", "space_group": "C2/m", "property": "effective masses", "method": {"name": "r²SCAN+rVV10 without spin–orbit coupling or phonons, as the bare bands' conductivity masses, averaged over each edge's carriers at 300 K", "program": "The DFT code and BoltzTraP2 26.3.1", "known_error": "In our tests against HSE06 with spin–orbit coupling, r²SCAN's mean masses were 8% off for the electrons of 12 semiconductors and 13% off for the holes of nine, which were mostly too light."}, "notes": ["A carrier's mass is the harmonic mean over directions.", "The distance to the next band is the least at one k-point, among the states within 0.1 eV of the edge.", "Spin–orbit coupling on its heavy atoms can change the masses markedly.", "Coordinates of k are in the reciprocal axes of the conventional cell.", "The remaining notes are on the crystal's structure and ground state.", "The gap in r²SCAN+rVV10 is typically 20 to 30% too narrow, by our tests.", "With spin–orbit coupling a gap in r²SCAN+rVV10 is usually too narrow, so it needn't be nearer the real one than the gap without."], "values": {"electron_mass_mₑ": 0.43, "electron_masses_by_direction_mₑ": {"along b": 0.42, "at 17° from the normal to the ab plane": 0.43, "at 17° from a": 0.44}, "electron_density_of_states_mass_mₑ": 1.0, "effective_density_of_conduction_states_at_300_K_per_cm3": 2.6e+19, "conduction_bottom_at": "zone-boundary point k = (1, 0, 0)", "distance_to_the_next_conduction_band_eV": 0.49, "hole_mass_mₑ": 0.77, "hole_masses_by_direction_mₑ": {"along b": 0.37, "along c": 0.9, "normal to the bc plane": 11}, "hole_density_of_states_mass_mₑ": 1.1, "effective_density_of_valence_states_at_300_K_per_cm3": 3.1e+19, "valence_top_at": "Γ", "distance_to_the_next_valence_band_eV": 0.11}, "structure": {"cell": {"a": 20.253, "b": 4.64, "c": 9.302, "beta": 103.38}, "sites": [["Ba", "4i", 0.1656, 0, 0.5872], ["Ba", "4i", 0.1725, 0, 0.0817], ["Ba", "4i", 0.4982, 0, 0.266], ["Te", "2a", 0, 0, 0], ["Se", "4i", 0.3328, 0, 0.6653], ["S", "2c", 0, 0, 0.5], ["S", "4i", 0.3337, 0, 0.1686]], "relaxed_in": "r²SCAN+rVV10", "starting_structure": "a calculated one from the Alexandria database"}, "ground_state": {"method": "r²SCAN+rVV10", "program": "dft", "energy_above_hull_meV_per_atom": 21, "magnetic_order": "none"}, "run_times": {"this_property": ["r²SCAN+rVV10 single point with band energies, 6 runs (12 atoms, 24 k-points): from 7 s (bands at 40 k-points) to 38 s (bands at 320 k-points) on 16 vCPUs (AMD EPYC), summing to 2.3 min.", "BoltzTraP2, band interpolation and Boltzmann transport (12 atoms, 8 bands, 774 irreducible k-points): 25 s on 4 vCPUs (AMD EPYC).", "Together these used 38 vCPU-minutes."]}}